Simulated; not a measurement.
{"material": "amorphous Fe₇₇B₁₅W₈", "nominal_atomic_percent": {"B": 15.0, "Fe": 77.0, "W": 8.0}, "how_its_cells_were_made": "The learned potential PET-OMat-S 1.0 cooled 4 melts of about 100 atoms (starting temperature 2500 to 4000 K) at 70 to 110 K/ps, with its pressure corrected to DFT's, to 45% of their starting temperature, and then to 300 K in a few ps. VASP, in r²SCAN at one k-point, with collinear spin from a ferromagnetic start, then relaxed each glass's atoms and volume at 0 K. So fast a quench leaves more disorder than a real glass has, and the composition may really crystallise or unmix.", "cell": "Number 2 of 3. One cell's values scatter about the glass's.", "atoms_in_the_cell": {"B": 16, "Fe": 79, "W": 8}, "structure": {"method": "A learned potential's quench, relaxed in r²SCAN by VASP.", "cubic_cell_side_angstrom": 10.49, "positions_angstrom": {"B": [[1.82, 1.47, 4.87], [0.46, 5.08, 2.53], [8.03, 1.05, 8.66], [7.69, 0.24, 4.18], [0.93, 2.81, 10.35], [5.6, 7.78, 1.57], [10.44, 0.67, 2.47], [7.12, 3.13, 6.37], [1.81, 8.88, 0.72], [10.37, 6.32, 10.09], [5.11, 6.0, 8.12], [7.62, 8.44, 9.22], [9.13, 1.23, 1.48], [3.66, 0.56, 2.53], [7.28, 4.99, 2.86], [2.38, 6.38, 6.28]], "Fe": [[0.96, 3.35, 4.09], [5.34, 6.72, 3.56], [9.14, 1.87, 3.59], [0.78, 8.31, 4.62], [3.93, 8.77, 2.57], [3.46, 7.37, 8.13], [8.32, 3.04, 8.09], [4.31, 0.75, 5.99], [9.21, 4.57, 3.55], [8.34, 6.57, 9.71], [4.04, 10.06, 8.35], [0.47, 7.27, 6.73], [6.14, 1.52, 7.54], [9.91, 8.38, 8.98], [1.69, 1.39, 2.85], [6.51, 10.01, 5.87], [1.7, 9.18, 9.0], [2.54, 8.68, 6.41], [2.82, 3.61, 9.54], [10.4, 9.58, 6.81], [5.93, 7.19, 9.82], [5.83, 8.14, 7.6], [6.72, 2.29, 4.38], [3.64, 2.3, 3.94], [9.27, 2.11, 10.13], [5.3, 0.32, 3.75], [1.4, 4.86, 0.61], [9.01, 3.78, 5.8], [6.6, 8.97, 3.32], [3.01, 0.05, 0.7], [0.15, 0.23, 4.54], [4.05, 6.21, 1.59], [5.04, 3.85, 0.46], [8.14, 9.76, 7.72], [1.84, 7.08, 10.33], [1.24, 9.42, 2.59], [10.27, 8.05, 0.8], [7.73, 6.92, 3.21], [6.79, 7.35, 5.44], [5.44, 3.81, 8.59], [9.88, 4.3, 9.96], [3.14, 4.88, 4.87], [9.42, 5.37, 7.89], [3.91, 5.66, 9.78], [8.45, 10.24, 10.4], [5.22, 1.93, 1.89], [6.83, 1.92, 10.16], [6.31, 10.11, 9.15], [7.28, 0.7, 2.21], [4.55, 1.55, 9.9], [3.68, 2.2, 7.85], [9.14, 6.22, 5.4], [9.99, 7.19, 3.0], [4.68, 6.34, 6.08], [3.83, 8.32, 0.05], [0.79, 4.7, 6.28], [4.71, 8.73, 5.15], [6.45, 5.81, 1.2], [2.76, 2.49, 1.17], [10.17, 0.71, 8.47], [6.93, 4.94, 4.9], [7.42, 4.39, 9.87], [2.52, 4.49, 2.63], [9.08, 9.64, 2.57], [2.05, 1.24, 9.41], [1.77, 6.99, 2.19], [0.79, 3.12, 8.19], [8.36, 7.52, 7.33], [6.99, 5.35, 7.27], [0.03, 3.0, 1.74], [3.37, 4.77, 7.45], [3.01, 7.32, 4.28], [0.42, 0.15, 0.48], [0.16, 2.07, 6.16], [2.47, 2.94, 6.06], [9.07, 5.6, 1.34], [1.01, 5.89, 4.36], [7.72, 8.16, 1.0], [2.8, 10.17, 4.35]], "W": [[8.43, 1.15, 6.15], [7.71, 3.19, 1.71], [5.59, 9.98, 0.97], [8.76, 8.87, 5.04], [5.19, 4.16, 3.04], [1.37, 5.77, 8.46], [5.0, 3.47, 5.91], [1.92, 0.56, 6.97]]}}, "density": {"method": "The volume that VASP's r²SCAN gave after the learned potential's quench.", "known_error": "Against 31 measured amorphous metals it was 3% high on average, and its root-mean-square error in a change was 9%.", "g_per_cm3": 8.71}}